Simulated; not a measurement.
{"formula": "Cr2Ti5O13", "space_group": "P-1", "property": "effective masses", "method": {"name": "r²SCAN+U without spin–orbit coupling or phonons, as the bare bands' conductivity masses, averaged over each edge's carriers at 300 K", "program": "The DFT code and BoltzTraP2 26.3.1"}, "notes": ["A carrier's mass is the harmonic mean over directions.", "The distance to the next band is the least at one k-point, among the states within 0.1 eV of the edge.", "The moments are held in their order, which a real crystal may have lost at 300 K. Another order, even of nearly the same energy, can halve or double a heavy mass.", "Values are capped at 50 mₑ. A heavier mass is only rough, and the interpolation's noise can make it far too light.", "These masses can depend strongly on the U, and with the same U two codes differed by a quarter in one of our tests. Real carriers in such a crystal may hop as small polarons, which are left out.", "The remaining notes are on the crystal's structure and ground state.", "In our tests on oxides, the gap in r²SCAN with a U missed measured ones by 0.5 eV on average, and was about as often too wide as too narrow.", "r²SCAN+U can choose the wrong magnetic order, or give one to a crystal that really has none."], "caution": "Some of these results are doubtful; see the notes after them.", "values": {"electron_mass_mₑ": 2.0, "electron_masses_by_direction_mₑ": {"at 8° from the normal to the ac plane": 0.84, "at 5° from a": 3.4, "normal to the ab plane": "over 50"}, "electron_density_of_states_mass_mₑ": 3.6, "effective_density_of_conduction_states_at_300_K_per_cm3": 1.7e+20, "distance_to_the_next_conduction_band_of_its_spin_eV": 0.0, "hole_mass_mₑ": 27, "hole_masses_by_direction_mₑ": {"along b": 10, "at 8° from the normal to the ab plane": "over 50", "at 5° from the normal to the bc plane": "over 50"}, "hole_density_of_states_mass_mₑ": 11, "effective_density_of_valence_states_at_300_K_per_cm3": 8.8e+20, "distance_to_the_next_valence_band_of_its_spin_eV": 0.24}, "structure": {"cell": {"a": 5.464, "b": 7.159, "c": 11.238, "alpha": 96.2, "beta": 90.47, "gamma": 108.61}, "sites": [["Cr", "2i", 0.1856, 0.2055, 0.5483], ["Cr", "2i", 0.1966, 0.7038, 0.5459], ["Ti", "1a", 0, 0, 0], ["Ti", "1c", 0, 0.5, 0], ["Ti", "2i", 0.2165, 0.0039, 0.2956], ["Ti", "2i", 0.2308, 0.5131, 0.306], ["Ti", "2i", 0.3833, 0.74, 0.8457], ["Ti", "2i", 0.3902, 0.2389, 0.8497], ["O", "2i", 0.0297, 0.5741, 0.8351], ["O", "2i", 0.0536, 0.4323, 0.5948], ["O", "2i", 0.1122, 0.2657, 0.9499], ["O", "2i", 0.1259, 0.2614, 0.3757], ["O", "2i", 0.1486, 0.1332, 0.7106], ["O", "2i", 0.2028, 0.9491, 0.4687], ["O", "2i", 0.2447, 0.0961, 0.141], ["O", "2i", 0.2814, 0.9739, 0.9012], ["O", "2i", 0.3213, 0.7847, 0.2462], ["O", "2i", 0.3594, 0.6661, 0.0104], ["O", "2i", 0.4252, 0.8127, 0.6865], ["O", "2i", 0.4486, 0.6495, 0.4402], ["O", "2i", 0.4989, 0.5027, 0.7953]], "relaxed_in": "r²SCAN+U (U = 1 eV on Cr and 1.4 eV on Ti)", "starting_structure": "a calculated one from the Open Quantum Materials Database"}, "ground_state": {"method": "r²SCAN+U", "program": "dft", "energy_above_hull_meV_per_atom": 28, "magnetic_order": "antiferromagnetic"}, "notes_on_the_results": {"notes": ["Electrons: 0.84 mₑ at 8° from the normal to the ac plane, 3.41 at 5° from a and 380 normal to the ab plane, with a harmonic mean of 2.02. Their density-of-states mass, with all bands and valleys, is 3.59 mₑ. At the edge's own wavevector, the next band of its spin lies 0.05 eV higher. Among the states within 0.1 eV of the edge, that vertical distance falls to zero.", "Holes: 10.1 mₑ along b, 150 at 8° from the normal to the ab plane and 200 at 5° from the normal to the bc plane, with a harmonic mean of 27.2. Their density-of-states mass, with all bands and valleys, is 10.7 mₑ. At the edge's own wavevector, the next band of its spin lies 0.37 eV lower. Among the states within 0.1 eV of the edge, that vertical distance falls to about 0.24 eV.", "The magnetic cell is twice as large as the crystal's primitive cell. That folds the bands, so the next band can be the same one, brought from another wavevector."], "on_the_method": {"known_error": "We have no test on magnets or on bands as narrow as its holes', whose masses depend strongly on the functional and the U, and whose real carriers often hop as small polarons."}}, "run_times": {"this_property": ["r²SCAN+U single point with band energies, 9 runs (80 atoms, 60 k-points, spin-polarised): from 3.6 min (bands at 37 k-points) to 9.9 min (bands at 160 k-points) on 16 vCPUs (AMD EPYC), summing to 64 min.", "BoltzTraP2, band interpolation and Boltzmann transport (80 atoms, 34 bands, 483 irreducible k-points): 8 s on 4 vCPUs (Intel Xeon).", "Together these used 17 vCPU-hours."]}}